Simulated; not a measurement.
{"formula": "SrNiGe2", "space_group": "Cmcm", "property": "shifts of the vibrations at Γ with pressure", "method": {"name": "harmonic modes at Γ, from force constants by perturbation theory in r²SCAN, in cells with 2% less and more volume, with the shape and atoms relaxed", "program": "The DFT code, with our own scripts for the modes and their slopes", "known_error": "In our only test on a metal, Sb, the slope was nearly twice the measured one, while in 14 insulators without moments, half of 62 measured slopes, all under 10 cm⁻¹ per GPa, were met within 0.4."}, "notes": ["A Grüneisen parameter is −d ln ν/d ln V, and a slope is that times the frequency over the bulk modulus, both at zero pressure and 0 K.", "In our tests, two codes' Grüneisen parameters differed by up to 0.15 for lines above 170 cm⁻¹, and mostly by up to 0.4 for those from 90 to 150, and none under 90 was compared. For a line near 90 cm⁻¹ that pressure softens fast, they were −5.9 and −4.4.", "In our tests on 20 non-magnetic metals in r²SCAN, 1.5 times the k-points along each axis changed the highest line's Grüneisen parameter by 3% or less in 18, and by 10 and 14% in the other two.", "The k-points can move a metal's low modes far: in our tests a denser mesh raised one by half in one metal, and made a large imaginary one real in another."], "caution": "Some of these results are doubtful; see the notes after them.", "values": {"highest_mode_slope_cm-1_per_GPa": 4.5, "highest_mode_gruneisen_parameter": 1.42, "least_gruneisen_parameter_of_modes_from_50_cm-1": 0.9, "modes": [{"frequency_cm-1": 87, "symmetry": "B1g", "allowed_in": "Raman", "gruneisen_parameter": 1.4, "slope_cm-1_per_GPa": 1.6, "kinetic_energy_and_motion": "Ge 63%, Sr 37%"}, {"frequency_cm-1": 95, "symmetry": "B3u", "allowed_in": "infrared", "gruneisen_parameter": 1.2, "slope_cm-1_per_GPa": 1.5, "kinetic_energy_and_motion": "Ge 69%, Ni 20%"}, {"frequency_cm-1": 98, "symmetry": "B1u", "allowed_in": "infrared", "gruneisen_parameter": 0.9, "slope_cm-1_per_GPa": 1.2, "kinetic_energy_and_motion": "Ge 71%, Ni 22%"}, {"frequency_cm-1": 101, "symmetry": "B1g", "allowed_in": "Raman", "gruneisen_parameter": 0.9, "slope_cm-1_per_GPa": 1.1, "kinetic_energy_and_motion": "Ge 54%, Ni 46%"}, {"frequency_cm-1": 112, "symmetry": "B3g", "allowed_in": "Raman", "gruneisen_parameter": 1.8, "slope_cm-1_per_GPa": 2.6, "kinetic_energy_and_motion": "Sr 80%, Ge 18%"}, {"frequency_cm-1": 116, "symmetry": "B3g", "allowed_in": "Raman", "gruneisen_parameter": 1.2, "slope_cm-1_per_GPa": 1.9, "kinetic_energy_and_motion": "Ni 46%, Ge 45%"}, {"frequency_cm-1": 132, "symmetry": "Ag", "allowed_in": "Raman", "gruneisen_parameter": 1.7, "slope_cm-1_per_GPa": 2.9, "kinetic_energy_and_motion": "Sr 96%"}, {"frequency_cm-1": 139, "symmetry": "B1g", "allowed_in": "Raman", "gruneisen_parameter": 1.6, "slope_cm-1_per_GPa": 3.0, "kinetic_energy_and_motion": "Sr 54%, Ge 39%"}, {"frequency_cm-1": 140, "symmetry": "B2u", "allowed_in": "infrared", "gruneisen_parameter": 1.7, "slope_cm-1_per_GPa": 3.2, "kinetic_energy_and_motion": "Sr 56%, Ge 31%"}, {"frequency_cm-1": 148, "symmetry": "Ag", "allowed_in": "Raman", "gruneisen_parameter": 1.3, "slope_cm-1_per_GPa": 2.6, "kinetic_energy_and_motion": "Ge 94%"}, {"frequency_cm-1": 148, "symmetry": "B1u", "allowed_in": "infrared", "gruneisen_parameter": 1.8, "slope_cm-1_per_GPa": 3.5, "kinetic_energy_and_motion": "Sr 63%, Ge 34%"}, {"frequency_cm-1": 160, "symmetry": "B3u", "allowed_in": "infrared", "gruneisen_parameter": 1.7, "slope_cm-1_per_GPa": 3.7, "kinetic_energy_and_motion": "Sr 59%, Ge 39%"}, {"frequency_cm-1": 162, "symmetry": "B3u", "allowed_in": "infrared", "gruneisen_parameter": 3.4, "slope_cm-1_per_GPa": 7.3, "kinetic_energy_and_motion": "Ni 57%, Ge 43%; stretches Ni–Ge"}, {"frequency_cm-1": 164, "symmetry": "B2u", "allowed_in": "infrared", "gruneisen_parameter": 1.6, "slope_cm-1_per_GPa": 3.5, "kinetic_energy_and_motion": "Ge 82%"}, {"frequency_cm-1": 181, "symmetry": "Ag", "allowed_in": "Raman", "gruneisen_parameter": 1.31, "slope_cm-1_per_GPa": 3.1, "kinetic_energy_and_motion": "Ni 67%, Ge 32%"}, {"frequency_cm-1": 192, "symmetry": "B1g", "allowed_in": "Raman", "gruneisen_parameter": 3.02, "slope_cm-1_per_GPa": 7.6, "kinetic_energy_and_motion": "Ni 47%, Ge 44%; stretches Ni–Ge"}, {"frequency_cm-1": 207, "symmetry": "B3g", "allowed_in": "Raman", "gruneisen_parameter": 1.89, "slope_cm-1_per_GPa": 5.2, "kinetic_energy_and_motion": "Ge 90%"}, {"frequency_cm-1": 222, "symmetry": "B1u", "allowed_in": "infrared", "gruneisen_parameter": 1.16, "slope_cm-1_per_GPa": 3.4, "kinetic_energy_and_motion": "Ni 55%, Ge 45%; stretches Ni–Ge"}, {"frequency_cm-1": 226, "symmetry": "B2u", "allowed_in": "infrared", "gruneisen_parameter": 1.77, "slope_cm-1_per_GPa": 5.3, "kinetic_energy_and_motion": "Ni 61%, Ge 37%; stretches Ni–Ge"}, {"frequency_cm-1": 241, "symmetry": "Ag", "allowed_in": "Raman", "gruneisen_parameter": 1.91, "slope_cm-1_per_GPa": 6.1, "kinetic_energy_and_motion": "Ge 72%, Ni 28%; stretches Ni–Ge"}, {"frequency_cm-1": 241, "symmetry": "B3g", "allowed_in": "Raman", "gruneisen_parameter": 1.42, "slope_cm-1_per_GPa": 4.5, "kinetic_energy_and_motion": "Ni 51%, Ge 48%; stretches Ni–Ge"}], "bulk_modulus_GPa": 76, "percent_change_of_axes_for_1_percent_of_volume": {"a": 0.48, "b": 0.24, "c": 0.28}}, "structure": {"cell": {"a": 4.402, "b": 17.165, "c": 4.179}, "sites": [["Sr", "4c", 0, 0.1077, 0.25], ["Ni", "4c", 0, 0.3178, 0.25], ["Ge", "4c", 0, 0.4565, 0.25], ["Ge", "4c", 0, 0.7493, 0.25]], "relaxed_in": "r²SCAN", "starting_structure": "a calculated one from the Materials Project"}, "ground_state": {"method": "r²SCAN", "program": "dft", "energy_above_hull_meV_per_atom": 0, "magnetic_order": "none"}, "notes_on_the_results": {"notes": ["If it's really a metal, free electrons largely hide the infrared lines.", "A separate calculation of its harmonic spectrum, by frozen waves, found no imaginary mode at its own wavevectors."]}, "run_times": {"this_property": ["r²SCAN relaxation in a fixed cell, 6 runs (8 atoms, 576 k-points): from 12 s (2 steps) to 20 s (4 steps) on 16 vCPUs (AMD EPYC), summing to 93 s.", "r²SCAN DFPT Γ-point phonons with their ground state, 3 runs (8 atoms, 576 k-points): 15 to 17 min each on 16 vCPUs (AMD EPYC), summing to 47 min.", "Together these used 13 vCPU-hours."]}}